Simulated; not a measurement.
{"formula": "Sc4SnTe4", "space_group": "C2/m", "property": "Mössbauer parameters", "of": {"nucleus": "119Sn"}, "method": {"name": "r²SCAN+rVV10", "program": "dft", "known_error": "In our tests its isomer shifts missed 27 measured ones by 0.12 mm/s on average, and its splittings were typically a quarter off, and too large for tin(II)."}, "notes": ["The parameters are for atoms at rest. Velocities are for the γ ray of 23.87 keV. The splitting has the sign of eQVzz, for the excited level's tabulated quadrupole moment Q of −132 mb (Stone, IAEA, INDC(NDS)-0833, 2021).", "The isomer shift is against CaSnO₃ or SnO₂, from the density at the nucleus by a straight line that is fitted to the measured shifts of 27 sites. How well it ranks similar crystals hasn't been tested.", "Spin–orbit coupling is left out, which can move the gradients at and beside Sn and Te. In our tests it moved some heavy elements' by next to nothing, and Bi's in Bi₂Se₃ by over half."], "structure": {"cell": {"a": 13.819, "b": 4.119, "c": 10.163, "beta": 120.09}, "sites": [["Sc", "4i", 0.1973, 0, 0.3013], ["Sc", "4i", 0.4034, 0, 0.0989], ["Sn", "2a", 0, 0, 0], ["Te", "4i", 0.1978, 0, 0.7984], ["Te", "4i", 0.3989, 0, 0.5986]], "relaxed_in": "r²SCAN+rVV10", "starting_structure": "a calculated one from the Alexandria database"}, "values": {"sites": {"Sn": {"isomer_shift_mm_per_s": 1.92, "quadrupole_splitting_mm_per_s": -0.21, "Vzz_1e21_V_per_m2": 2.56, "asymmetry": 0.08, "Vzz_axis": "along b"}}}, "ground_state": {"method": "r²SCAN+rVV10", "program": "dft", "energy_above_hull_meV_per_atom": 24, "magnetic_order": "none"}, "notes_on_the_results": {"notes": ["At Sn, a coarser mesh of k-points changes the quadrupole splitting by 0.02 mm/s.", "By Löwdin's projections, Sn's valence shell holds 1.49 s and 3.52 p electrons, of which the p orbital along the axis of Vzz holds 1.14 electrons, and the two across it 1.19 each on average. These counts move charge from anions to cations, so they compare only between sites with like neighbours, and to about 0.03 electron. In our tests an imbalance of under 0.2 electron followed the gradient poorly. In a few test crystals an s electron was worth about +3.6 mm/s of shift, and a p electron −0.4."]}, "run_times": {"this_property": ["r²SCAN+rVV10 single point with electric field gradients, 2 runs (9 atoms): 21 s (800 k-points) and 37 s (1,701 k-points) on 16 vCPUs (AMD EPYC).", "r²SCAN+rVV10 single point (9 atoms, 400 k-points): 19 s on 16 vCPUs (AMD EPYC).", "Together these used 21 vCPU-minutes."]}}